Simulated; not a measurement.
{"formula": "BaYAgS3", "space_group": "C2/m", "property": "relaxed structure and formation energy", "method": {"name": "r²SCAN+rVV10", "program": "dft"}, "notes": ["The hull is built from a list of measured and predicted phases of these elements, in the same method. Most of those were relaxed by a learned potential and then loosely by DFT, which in a few left the potential's cell as it was.", "In our tests the cohesive energies of 22 transition metals missed by 0.4 eV per atom on average, and a compound carries its elements' errors in proportion.", "A label such as S1 counts that element's sites, in the structure's order.", "r²SCAN+rVV10 puts Cu's and Ag's filled d levels too high, so such a compound's gap is typically 0.6 to 1.1 eV too narrow, and can close."], "structure": {"cell": {"a": 17.456, "b": 4.042, "c": 8.522, "beta": 103.05}, "sites": [["Ag", "4i", 0.0185, 0, 0.71], ["Ba", "4i", 0.3648, 0, 0.93], ["Y", "4i", 0.3363, 0, 0.4186], ["S", "2a", 0, 0, 0], ["S", "2d", 0, 0.5, 0.5], ["S", "4i", 0.1737, 0, 0.3681], ["S", "4i", 0.1765, 0, 0.8041]], "relaxed_in": "r²SCAN+rVV10", "before_relaxation": {"source": "a calculated one from the Open Quantum Materials Database", "space_group": "C2/m", "cell": {"a": 17.652, "b": 4.078, "c": 8.565, "beta": 102.6}, "sites": [["Ag", "4i", 0.0236, 0, 0.7105], ["Ba", "4i", 0.3652, 0, 0.9259], ["Y", "4i", 0.3361, 0, 0.4169], ["S", "2a", 0, 0, 0], ["S", "2d", 0, 0.5, 0.5], ["S", "4i", 0.1748, 0, 0.3704], ["S", "4i", 0.1775, 0, 0.8061]]}}, "values": {"formation_energy_eV_per_atom": -1.909, "energy_above_hull_meV_per_atom": 17, "cohesive_energy_eV_per_atom": 5.07, "band_gap_eV": 1.19, "gap_is_direct": false, "least_direct_gap_eV": 1.23, "density_g_per_cm3": 4.88, "volume_Å3_per_atom": 24.41, "magnetic_order": "none", "dimensions_of_bonding": 3, "is_polar": false, "nearest_neighbours_Å": {"Ag–S": 2.56, "Y–S": 2.75, "Ba–S": 3.06}, "neighbours": {"Ag": "5 S (4 at 2.56 to 2.69 and 1 at 3.27 Å) [distorted AgS₅ trigonal bipyramid]", "Ba": "7 S at 3.06 to 3.24 Å", "Y": "6 S (4 at 2.75, 1 at 2.77 and 1 at 2.78 Å) [YS₆ octahedron, angles 84 to 95°]", "S1": "2 Ag at 2.56 Å (180° apart) and 4 Ba at 3.06 Å", "S2": "4 Ag at 2.67 Å and 2 Y at 2.78 Å", "S3": "3 Y (2 at 2.75 and 1 at 2.77 Å), 2 Ba at 3.20 Å and 1 Ag at 3.27 Å", "S4": "1 Ag at 2.69 Å, 2 Y at 2.75 Å and 3 Ba (1 at 3.22 and 2 at 3.24 Å)"}, "shortest_distances_of_other_pairs_Å": {"Ag–Ag": 3.49, "Ag–Y": 3.6, "Ag–Ba": 3.85}, "lowest_mixture_of_other_formulas": [{"formula": "BaY2S4", "space_group": "Pnma", "share_of_atoms": 0.467, "formation_energy_eV_per_atom": -2.511, "structure_is_from": "the Materials Project"}, {"formula": "Ba2YAg5S6", "space_group": "C2/m", "share_of_atoms": 0.467, "formation_energy_eV_per_atom": -1.248, "structure_is_from": "the Materials Project"}, {"formula": "BaS", "space_group": "Fm-3m", "share_of_atoms": 0.067, "formation_energy_eV_per_atom": -2.448, "structure_is_from": "the Materials Project"}], "energy_above_that_mixture_meV_per_atom": 9}, "notes_on_the_results": {"notes": ["DFT reaches this structure both by itself and after a learned potential has taken the relaxation's first steps. No distortion of lower symmetry was looked for, except any that an order of spins or orbitals brings, so the crystal may be unstable against one.", "Through its 5 S, Ag shares edges with 1 Ag, 4 Ba and 4 Y, and corners with 5 Ag (Ag–S–Ag 98 to 180°), 1 Ba and 1 Y. Through its 7 S, Ba shares faces with 2 Ba, edges with 4 Ag, 3 Ba and 4 Y, and corners with 1 Ag, 2 Ba and 4 Y. Through its 6 S, Y shares edges with 4 Ag, 4 Ba and 4 Y, and corners with 1 Ag, 4 Ba and 1 Y (Y–S–Y 180°).", "The formation energy is relative to fcc Ag, bcc Ba, hcp Y (ferromagnetic in r²SCAN+rVV10, unlike the real metal; the moments lower that metal by about 40 meV per Y atom) and orthorhombic S₈.", "The crystal lies 17 meV per atom above another structure of this formula, one from OQMD in space group Cmcm. That structure has a formation energy of −1.925 eV per atom and 24.0 Å³ per atom, and is listed with 12 atoms in its primitive cell. On its own mesh of k-points, that structure's gap is 1.9 eV in r²SCAN+rVV10.", "No moments survive from a start with parallel spins.", "The band gap is indirect, from Γ to the zone-boundary point k = (1, 0, 0). The least direct gap lies at the zone-boundary point k = (1, 0, 0). Here k is in the reciprocal axes of the conventional cell."], "on_the_method": {"known_error": "On compounds with a large volume per atom in our tests, it missed measured formation enthalpies by 0.06 eV per atom and volumes by 1.7% on average. Its competing phases and elements may have used any of our builds. Put on one zero, their energies agreed within 0.13 meV per atom in nine of ten, but about one magnetic run in fifty ended in another state."}}, "run_times": {"relaxation_and_ground_state": ["The learned potential PET-MAD, first guess at the structure, which DFT may not use (12 atoms): 16 s on 4 vCPUs (AMD EPYC).", "r²SCAN+rVV10 single point, 2 runs (12 atoms, 36 k-points, spin-polarised): 17 to 18 s each on 4 vCPUs (AMD EPYC).", "r²SCAN+rVV10 single point (12 atoms, 162 k-points): 9 s on 16 vCPUs (AMD EPYC).", "r²SCAN+rVV10 relaxation, 2 runs (12 atoms): 8 s (25 k-points, 4 steps) and 11 s (36 k-points, 6 steps) on 16 vCPUs (AMD EPYC).", "r²SCAN+rVV10 single point with band energies (12 atoms, 36 k-points, bands at 86 k-points): 10 s on 16 vCPUs (AMD EPYC).", "r²SCAN+rVV10 single point with band energies (12 atoms, 36 k-points, bands at 10 k-points): 12 s on 4 vCPUs (AMD EPYC).", "Together these used 14 vCPU-minutes."]}}